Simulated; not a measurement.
{"formula": "Al2AsP", "space_group": "P-4m2", "property": "point defect", "of": {"defect": "P on Al's site"}, "method": {"name": "r²SCAN supercell at one k-point, searched from several starting structures in PBEsol, corrected for its size, and set against HSE06's band edges", "program": "VASP 6.6.1, with our DFT code for the band edges and the permittivity, and pydefect 0.10.1 for the correction"}, "notes": ["Charges from +2 to −2 were calculated, in a supercell of 48 atoms whose images lie 10.4 Å apart. There, at one mean-value k-point, away from Γ, VASP relaxed 20 defect structures with PBEsol, and then, with r²SCAN, the best at each charge that the defect held. A relaxation stops, often at its first step in the second functional, once it is predicted to gain under 4 meV more in the first or 8 meV in the second, and that gain is counted. One that runs out of steps may have up to 50 meV left. The size correction (after Kumagai and Oba) uses a static permittivity of 9.8 to 9.9 by axis.", "Only the nearest neighbours are listed, so longer bonds may be left out.", "The remaining notes are on the crystal's structure and ground state.", "The gap in r²SCAN is typically 20 to 30% too narrow, by our tests."], "caution": "Some of these results are doubtful; see the notes after them.", "values": {"host_band_gap_eV": 1.92, "stable_charges": [2, 1, 0], "transition_levels": [{"charges": "+2/+1", "above_valence_band_eV": 0.95, "below_conduction_band_eV": 0.97}, {"charges": "+1/0", "above_valence_band_eV": 1.36, "below_conduction_band_eV": 0.55}], "formation_energy_with_fermi_level_at_valence_band_top_eV": {"+2": -0.06, "+1": 0.89, "0": 2.25, "-1": 4.36, "-2": 6.85}, "formation_energy_with_fermi_level_in_mid_gap_eV": 1.85, "growth_for_these_energies": {"favours_the_defect": "most", "chemical_potentials_from_elements_at_0_K_eV": {"P": -0.24, "Al": -1.25}, "in_equilibrium_with": ["the phases into which the crystal would decompose, in its place", "elemental As", "solid AlAs from the Materials Project", "solid AlP from the Materials Project"]}, "opposite_growth": {"chemical_potentials_from_elements_at_0_K_eV": {"P": -1.49, "Al": 0.0}, "in_equilibrium_with": ["the phases into which the crystal would decompose, in its place", "elemental Al", "solid AlP from the Materials Project"], "adds_to_formation_energy_eV": 2.5}, "unpaired_electrons": {"+2": 0, "+1": 1, "0": 0}, "capture_of_a_carrier": {"charge_before": 2, "captures": "electron", "zero_phonon_line_eV": 0.97, "relaxation_energy_eV": 0.24, "mean_phonon_energy_meV": 35, "huang_rhys_factor": 6.9, "classical_barrier_to_nonradiative_capture_eV": 0.53, "emission_peak_if_radiative_eV": 0.72, "emission_width_at_300_K_eV": 0.28}}, "structure": {"cell": {"a": 3.943, "c": 5.578}, "sites": [["Al", "2g", 0, 0.5, 0.2581], ["As", "1a", 0, 0, 0], ["P", "1c", 0.5, 0.5, 0.5]], "relaxed_in": "r²SCAN", "starting_structure": "a calculated one, made by putting other elements into a structure from the Materials Project or the Crystallography Open Database and relaxing it with the learned potential PET-OMat"}, "ground_state": {"method": "r²SCAN", "program": "our DFT code", "energy_above_hull_meV_per_atom": 7, "magnetic_order": "none"}, "notes_on_the_results": {"notes": ["Aligned by the mean electrostatic potential, HSE06's valence-band top lies 0.28 eV below r²SCAN's, and its conduction-band bottom 0.05 eV above r²SCAN's, whose gap is 1.59 eV with the supercell's settings. Unless it is said below, a deep level stays put while those edges move, so its depth changes by that edge's shift.", "No negative state was found to be stable in the gap (though the crossing (0/−1) lies only 0.19 eV inside the conduction band).", "At a charge of +2, it has 2 P at 2.26 Å and 2 As at 2.36 Å, where Al had 2 P at 2.39 Å and 2 As at 2.44 Å. At a charge of +1, with one unpaired electron and 84% of the atoms' spin on three P and two As, it has 2 P at 2.35 Å and 2 As at 2.42 Å, where Al had 2 P at 2.39 Å and 2 As at 2.44 Å. At a charge of 0, it has 2 P at 2.45 Å and 2 As at 2.47 Å, where Al had 2 P at 2.39 Å and 2 As at 2.44 Å.", "At a charge of −2 it or the atoms near it can rearrange, but the best such structure that was found misses being stable by 0.76 eV where it comes nearest: it has 2 P at 2.39 to 2.49 Å and 1 As at 2.44 Å, where Al had 2 P at 2.39 Å and 2 As at 2.44 Å (of which 1 As is now 3.09 Å away), and lies 0.9 Å off the site.", "These energies put the crystal 7 meV per atom above its competing phases of other formulas, which is within the functional's error, so it is taken as level with them, which narrows the chemical potentials' range or fixes them.", "At a charge of +2 the defect can capture an electron from the conduction-band bottom, which frees 0.97 eV. The atoms then move, by 1.3 amu^½ Å in mass-weighted distance, and give 0.24 eV to phonons, so the emission peaks at 0.72 eV. Of that relaxation, 0.05 eV is the correction for the cell's size, mostly for the ions' polarisation beyond it. The motion and its forces are only those within the cell. By the forces that set off that motion, the phonons' mean energy is 35 meV, and so the Huang–Rhys factor is 6.9. That makes the band 0.22 eV wide at half its height in the cold, and 0.28 eV at 300 K. The two states' parabolas cross 0.53 eV up, which is the classical barrier to capture without light. Any error in HSE06's gap passes into these energies. Stiff modes rule the phonons' mean energy, so the Huang–Rhys factor is a lower bound. In our tests in GaN, this method's emission peaks were 0.15 to 0.9 eV too low.", "With the Fermi level less than 0.03 eV above the valence-band top its energy is below zero, so it would form until it had pushed the Fermi level back.", "Another form of this crystal is 3 meV per atom lower, so this one may be unstable to a distortion that this supercell can't hold."], "on_the_method": {"known_error": "This sort of defect wasn't checked systematically, but donors' levels deeper than 0.1 eV were 0.4 eV from measured ones on average, and anion vacancies' 0.6 eV; formation energies were 0.5 eV off for Schottky and Frenkel pairs, nearly all in halides, and a like calculation of neutral oxygen vacancies was 0.8 eV off."}}, "run_times": {"this_property": ["Our DFT code, r²SCAN single point (4 atoms, 96 k-points): 5 s on 4 vCPUs (AMD EPYC).", "Our DFT code, HSE06 single point (4 atoms, 108 k-points): 10 s on 16 vCPUs (AMD EPYC).", "Our DFT code, r²SCAN single point with band energies (4 atoms, 216 k-points, bands at 4 k-points): 6 s on 4 vCPUs (AMD EPYC).", "Our DFT code, r²SCAN DFPT Γ-point phonons, permittivity and Born charges with their ground state (4 atoms, 245 k-points, 700-point k-mesh for the density and further k-points of its own for the field's response): 57 s on 4 vCPUs (AMD EPYC).", "pydefect, finite-size charge corrections, 21 runs: 2 to 3 s each on 4 vCPUs, summing to 48 s.", "Its runs, timed or not, include those on the perfect crystal, and any on an element, but not those behind its hull of competing phases."]}}